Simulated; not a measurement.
{"formula": "KNbSe2", "space_group": "P6_3/mmc", "property": "effective masses", "method": {"name": "r²SCAN without spin–orbit coupling or phonons, as the bare bands' conductivity masses, averaged over each edge's carriers at 300 K", "program": "The DFT code and BoltzTraP2 26.3.1", "known_error": "In our tests against HSE06 with spin–orbit coupling, r²SCAN's mean masses were 8% off for the electrons of 12 semiconductors and 13% off for the holes of nine, which were mostly too light."}, "notes": ["A carrier's mass is the harmonic mean over directions.", "The distance to the next band is the least at one k-point, among the states within 0.1 eV of the edge.", "Coordinates of k are in the reciprocal axes of the conventional cell."], "structure": {"cell": {"a": 3.614, "c": 16.232}, "sites": [["K", "2a", 0, 0, 0], ["Nb", "2b", 0, 0, 0.25], ["Se", "4f", "1/3", "2/3", 0.1501]], "relaxed_in": "r²SCAN", "starting_structure": "a calculated one from the Materials Project"}, "values": {"electron_mass_mₑ": 0.86, "electron_masses_by_direction_mₑ": {"in the ab plane": 1.1, "along c": 0.58}, "electron_density_of_states_mass_mₑ": 3.5, "effective_density_of_conduction_states_at_300_K_per_cm3": 1.7e+20, "conduction_bottom_at": "near k = (0.14, 0.14, 0)", "distance_to_the_next_conduction_band_eV": 0.0, "hole_mass_mₑ": 0.63, "hole_masses_by_direction_mₑ": {"in the ab plane": 0.79, "along c": 0.45}, "hole_density_of_states_mass_mₑ": 0.63, "effective_density_of_valence_states_at_300_K_per_cm3": 1.3e+19, "valence_top_at": "Γ", "distance_to_the_next_valence_band_eV": 0.46}, "ground_state": {"method": "r²SCAN", "program": "dft", "energy_above_hull_meV_per_atom": 28, "magnetic_order": "none"}, "notes_on_the_results": {"notes": ["The remaining notes are on the crystal's structure and ground state.", "At its size, the gap in r²SCAN is typically 20 to 40% too narrow, by our tests, and can be under half the real one."]}, "run_times": {"this_property": ["r²SCAN single point with band energies, 2 runs (8 atoms, 162 k-points): 10 s (bands at 1 k-point) and 18 s (bands at 38 k-points) on 4 vCPUs (Intel Xeon).", "r²SCAN single point with band energies, 5 runs (8 atoms, 162 k-points): from 6 s (bands at 248 k-points) to 12 s (bands at 320 k-points) on 16 vCPUs, summing to 44 s.", "BoltzTraP2, band interpolation and Boltzmann transport (8 atoms, 4 bands, 653 irreducible k-points): 54 s on 4 vCPUs (AMD EPYC).", "Together these used 17 vCPU-minutes."]}}